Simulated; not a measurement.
{"formula": "Sr2EuSbO6", "space_group": "P2_1/c", "property": "Mössbauer parameters", "of": {"nucleus": "151Eu"}, "method": {"name": "r²SCAN", "program": "dft", "known_error": "In our tests its isomer shifts missed 26 measured ones by 1.3 mm/s on average, of a range of 14."}, "notes": ["The parameters are for atoms at rest. Velocities are for the γ ray of 21.54 keV. The coupling is eQVzz, for the ground level's tabulated quadrupole moment Q of +903 mb (Stone, IAEA, INDC(NDS)-0833, 2021).", "The isomer shift is against EuF₃, from the density at the nucleus by a straight line that is fitted to the measured shifts of 26 sites. It spreads the shifts of Eu(II) about half as widely again as they are measured. For Eu(III) it has held only in oxides and a fluoride. Beside Cl and Br, r²SCAN left that ion partly divalent, and its shift 4 mm/s too low. We haven't compared this nucleus's calculated couplings with measured ones.", "Spin–orbit coupling is left out, which can move the gradients at and beside Eu and Sb. In our tests it moved some heavy elements' by next to nothing, and Bi's in Bi₂Se₃ by over half.", "The gradients are those of the magnetic state, whose order, uneven filling of the orbitals or slight distortion can give a site a gradient or an asymmetry that the structure's symmetry forbids.", "The remaining notes are on the crystal's structure and ground state.", "r²SCAN puts Eu's filled 4f levels too high, which narrows the gap of a compound of divalent Eu or closes it, and its volume can be 5% too small. It also binds trivalent Eu too weakly, by about 0.6 eV for each Eu atom beyond its usual error, in our test against measurement.", "Beside the open 4f shell of trivalent Ce, Eu or Yb, the gap in r²SCAN usually opens at the 4f levels, and was 4 to 8 times too narrow in our tests on five oxides.", "r²SCAN can choose the wrong magnetic order, or give one to a crystal that really has none."], "caution": "The crystal's structure or ground state is in some doubt; see the notes after the results.", "values": {"sites": {"Eu": {"isomer_shift_mm_per_s": 2.6, "quadrupole_coupling_mm_per_s": null}}}, "structure": {"cell": {"a": 5.86, "b": 5.924, "c": 10.199, "beta": 125.44}, "sites": [["Sr", "4e", 0.2409, 0.0376, 0.7504], ["Eu", "2a", 0, 0, 0], ["Sb", "2d", 0.5, 0, 0.5], ["O", "4e", 0.1884, 0.1961, 0.4587], ["O", "4e", 0.2603, 0.7282, 0.4516], ["O", "4e", 0.3523, 0.0278, 0.2684]], "relaxed_in": "r²SCAN", "starting_structure": "a calculated one from the Open Quantum Materials Database"}, "ground_state": {"method": "r²SCAN", "program": "dft", "energy_above_hull_meV_per_atom": 0, "magnetic_order": "ferromagnetic"}, "notes_on_the_results": {"notes": ["At Eu the calculation gives a quadrupole coupling eQVzz of +3.82 mm/s, from Vzz = +3.04 at 69° to its shortest bond (to O) and η = 0.10, with Vzz in 10²¹ V/m².", "No quadrupole coupling is given as a value, since the f shell isn't half full, and this calculation can't be relied on for which of its orbitals are filled.", "No hyperfine field is given, since in our tests at Eu and Gd its contact part was 3 to 8 times the whole measured field.", "The remaining notes are on the crystal's structure and ground state.", "Learned potentials relaxed some other structures of this formula and put them higher, and DFT didn't calculate them, so one may still be lower.", "Its Eu has a moment of about 6 μB, which marks it as trivalent, or nearly so. The real trivalent ion has no moment in its ground state, since its orbital moment, which is left out here, cancels its spin. r²SCAN also puts its one empty majority-spin 4f level at or just above the Fermi level, which closes any real gap or makes it far too narrow."]}, "run_times": {"this_property": ["r²SCAN single point with electric field gradients (20 atoms, 160 k-points, spin-polarised): 79 s on 16 vCPUs (AMD EPYC)."]}}